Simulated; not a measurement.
{"formula": "Cs4PbBr6", "space_group": "R-3c", "property": "the electronic and static permittivities, Born charges and optical vibrations at Γ", "method": {"name": "the dielectric response, starting from the crystal as relaxed in HSEsol", "program": "our DFT code", "run_in": "HSEsol", "by_quantity": ["birefringence: HSEsol, of the electrons alone, at long wavelengths; in size", "refractive index: HSEsol, of the electrons alone, at long wavelengths"], "in_general": "Perturbation theory gives the electronic permittivity and, except in most magnets, the Born charges. Where it can't take the ground state's functional, another stands in. Harmonic vibrations give the ions' part. Against measurements, r²SCAN's electronic permittivity was typically 5% off (HSE06's 2%), at worst 31% high or 66% low, and the top frequency 3%. Across 120 crystals, r²SCAN's static permittivity was typically 4% off below 20, and 21% above. Our DFT code gives the electrons' response and force constants. A repeat uses VASP. Our own scripts take slopes where runs give only forces or Berry phases, impose symmetry and sum rules, find the modes, and apply Gonze and Lee's formulas.", "caveats": ["Our DFT code calculated the response to a field and the vibrations at Γ by perturbation theory in HSEsol, for the relaxed crystal. The force constants come from a coarser k-mesh than usual, and are corrected by the change that r²SCAN shows between the two. The field's k-mesh was a little too coarse. So the response is corrected by two thirds of the change that r²SCAN shows from that mesh to a converged one, since HSE06's electronic permittivity changed by about that share in our tests.", "Those differ slightly, which adds to the error of any difference between the runs, and can by itself fail a check."]}, "structure": {"cell": {"a": 13.635, "c": 17.169}, "sites": [["Cs", "6a", 0, 0, 0.25], ["Cs", "18e", 0.3759, 0, 0.25], ["Pb", "6b", 0, 0, 0], ["Br", "36f", 0.0285, 0.1923, 0.3984]], "relaxed_in": "HSEsol", "starting_structure": "a measured one from the Crystallography Open Database"}, "values": {"electronic_permittivity": 2.99, "static_permittivity": 8.0, "refractive_index": 1.728, "birefringence": 0.012, "lowest_optical_vibration_at_Γ_in_cm⁻¹": 21, "highest_vibration_at_Γ_without_the_longitudinal_shift_in_cm⁻¹": 125, "highest_vibration_at_Γ_with_the_longitudinal_shift_in_cm⁻¹": 130}, "notes_on_the_results": {"notes": ["Our DFT code calculated the response to a field and the vibrations at Γ by perturbation theory in HSEsol, for the relaxed crystal. The force constants come from a coarser k-mesh than usual, and are corrected by the change that r²SCAN shows between the two. The field's k-mesh was a little too coarse. So the response is corrected by two thirds of the change that r²SCAN shows from that mesh to a converged one, since HSE06's electronic permittivity changed by about that share in our tests. Uncorrected, its mean is 2.96.", "Electronic permittivity ε∞, with the ions held: 2.97 in the plane of a and b and 3.01 along c, with a mean of 2.99. Well below the gap and above the vibrations, the mean gives a refractive index of 1.728, and the birefringence is 0.012, with the higher index for a field along c.", "Born charges in e, as means over directions: Cs1 +1.22 (principal values +0.95, +0.95 and +1.77), Cs2 +1.30 (principal values +1.09, +1.25 and +1.57), Pb +3.05, Br −1.36 (principal values −2.11, −1.02 and −0.96).", "Static permittivity, with the ions free and the cell held: 8.00 in the plane of a and b and 8.02 along c, with a mean of 8.01. Of the 5.02 that the ions add to the mean, 1.07 comes from the vibration at 85 cm⁻¹ (kinetic energy 56% Br, 27% Cs and 18% Pb), 1.01 from that at 92 cm⁻¹ (50% Pb and 44% Br) and 0.90 from that at 63 cm⁻¹ (65% Br and 28% Cs). The lowest vibration that adds 0.1 or more is at 38 cm⁻¹ (68% Cs and 26% Br), and adds 0.14. The polar vibrations' mean frequency, weighted by what each adds and taken over inverse squares, is 64 cm⁻¹.", "Optical vibrations at Γ, without the longitudinal shift, run from 21 to 125 cm⁻¹, and number 63. The lowest one's kinetic energy is 66% Cs and 34% Br, and the highest one's 100% Br. With the field that a long polar wave brings, the highest frequency in any direction is 130 cm⁻¹, and that vibration's kinetic energy is 59% Br, 27% Pb and 14% Cs."]}, "run_times": {"this_calculation": ["Our DFT code, HSEsol DFPT Γ-point phonons with their ground state (22 atoms, 4 k-points): 6.8 min on 32 vCPUs (AMD EPYC).", "Our DFT code, r²SCAN DFPT Γ-point phonons with their ground state, 2 runs (22 atoms): 33 s (4 k-points) and 74 s (3×3×3 k-mesh) on 16 vCPUs.", "Our DFT code, HSEsol single point (22 atoms, 4 k-points): 52 s on 16 vCPUs (Intel Xeon).", "Our DFT code, HSEsol DFPT permittivity and Born charges with their ground state (22 atoms, 4 k-points): 3.0 min on 32 vCPUs (AMD EPYC).", "Our DFT code, r²SCAN DFPT permittivity and Born charges with their ground state (22 atoms, 4 k-points): 36 s on 16 vCPUs (AMD EPYC).", "Our DFT code, r²SCAN DFPT permittivity and Born charges with their ground state (22 atoms, 3×3×3 k-mesh, 3×3×3 k-mesh for the density and further k-points of its own for the field's response): 25 s on 16 vCPUs (AMD EPYC).", "Together these used 6.2 vCPU-hours."]}}